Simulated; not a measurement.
{"stack_from_the_bottom_up": "W(110) | 4 atomic planes of Mo(110) | W(110)", "subject": "The electrical resistance and the adhesion of a thin crystalline layer between two conductors, as at the floor of a via in a chip's wiring.", "series": ["Conductors on both sides of 4 atomic planes of Mo(110) (what changes is the conductor, and with it the match of the lattices)", "Films of Mo(110) between two crystals of W(110) (what changes is the film's thickness)", "Liners between two crystals of W(110) (what changes is the liner, which is one sheet, a film of about 1 nm, or a few such films)"], "method": {"structure": "Plane-wave PAW r²SCAN in our DFT code, at 0 K, with a smooth cutoff centred on 450 eV and no spin–orbit coupling. The slab has 56 atoms and 28 Å², with vacuum beyond it and a dipole correction. Its crystals share one plane lattice, at which each bulk was relaxed along the normal. Each lead's outer planes keep that bulk's spacing, and the upper ones move as one block. The rest was relaxed with 30 k-points in the plane and 0.2 eV of Gaussian smearing, without spin.", "search": "The learned potentials PET-MAD-XS and PET-MAD proposed forms, in 360 relaxations and short anneals. Those varied each crystal's translation and twin, and the number of each lead's atoms at its face (by whole formula units), which come from or go to its bulk. 2 of 2 independent searches ended within 0.01 J/m² of PET-MAD's lowest. r²SCAN relaxed 1 form, and the lowest that kept both leads' crystals whole is given. The faces, their terminations and orientation, and the repeat were chosen, and not searched. The interfaces were kept sharp, so mixing and reaction weren't tried.", "resistance": "Landauer transmission at zero bias between two semi-infinite perfect crystals, from plane-wave PAW DFT in our DFT code, in r²SCAN, PBEsol, LAK (the meta-GGA of Lebeda, Aschebrock and Kümmel) and PBEsol+SOC (with spin–orbit coupling), all on one structure. The junction's potential comes from a slab of 96 atoms, with about 15 Å or more of each crystal, k-points that span 38 Å or more, a Gaussian smearing of 0.1 eV and no search for lower electronic states. Each crystal's potential comes from a bulk run of its own. The plane waves fade out smoothly around 450 eV in r²SCAN, 330 eV in PBEsol, 570 eV in LAK and 330 eV in PBEsol+SOC. The conductance per area, G, is averaged over the electrons' energies at 300 K, with the atoms at rest, and is summed over 5,957 inequivalent k-points in r²SCAN, which the program refined. With G₁ and G₂ the perfect crystals' ballistic conductances, the specific resistance is 1/G − (1/G₁ + 1/G₂)/2, a formula that takes the arriving electrons' directions to be randomised. 1 fΩ m² is 10⁻¹⁵ Ω m².", "adhesion": "The work of adhesion parts two materials. A bare lead is left with a perfect, pure face, for which any atoms come from or go to its bulk, and a film stays on its other side. The stack has the same layers from both ends, so only its upper side was parted. Each half keeps the stack's plane lattice, and was shaken and relaxed by r²SCAN, with no search for reconstructions. The energies are single points with 58 k-points and 0.15 eV of smearing, extrapolated to none, each with a search for lower electronic states, which tries other magnetic orders in r²SCAN only. PBEsol and RPBE use r²SCAN's structures, scaled evenly to their own mean volume of the two leads."}, "checks_and_errors": {"resistance": "This method missed its lab check. On sharp joins of 27 pairs of elemental metals, the main method differed from the resistances measured in cold, mostly sputtered multilayers by a factor of 1.8 on average, with 16 too high, and several off by over threefold. A magnet counted by a quarter of the sum of its two spins' resistances. Without the 4 pairs that mix most in those samples the mean factor was 1.6. Where two pairs' measurements differ by over 75%, it ordered them rightly 83% of the time. Through a layer of h-BN it was many orders of magnitude under the one measurement, whose transferred sheet may not have been in clean contact. We found no usable measurement for a conducting liner, a residue or a compound's join. As a second code, SIESTA with TBtrans repeated 88 of our smaller junctions in PBEsol, on the same structures and by the same formula. Of those, 53 had a liner or residue, and 81 were drawn at random. It gave no result on 2 more. It hadn't finished 2 more. Our DFT code's whole resistance differed from SIESTA's by a median 1.9%, and by at most 17%.", "adhesion": "Works of adhesion missed our lab check, on 12 similar pairs, nearly all with Cu. Clean cells at 0 K differed from the measurements, most of which were made hot, by 99% of their size on average (10 too high).", "our_tests_of_these_stacks": "In 12 stacks, longer leads with refined k-points moved the resistance by under 4%, but by 9% through graphene. In eight, denser k-points moved the work by under 1%. Relaxing 4 Å more of each lead moved the work by up to 3%, and the resistance by up to 4% in six joins and by 5, 9 and 21% through three crystalline films. In 11 such stacks drawn at random, a search of twice the effort from another seed found a form over 0.01 J/m² lower once, by 0.08 J/m². The match matters more: Mo(001) | TiN(001) | Mo(001) had about three times the resistance and twice the adhesion with Mo[100] along TiN[110], atom for atom, as with their cube axes aligned, at 8:9 cells.", "limits": "The film has no vacancies or grain boundaries, and its atoms are at rest, so it lacks a real film's own resistivity, and its resistance needn't rise with its thickness. A real liner is often amorphous, off its formula or oxidised. A small repeat has no widely spaced misfit dislocations, and fixes the crystals' orientation and strain."}, "layers_in_r²SCAN": {"lower W": {"crystal": "bcc", "surface_cells": 4, "principal_strains_in_the_plane_percent": [-0.2, -0.2], "strain_along_the_normal_percent": 0.2}, "Mo": {"crystal": "bcc", "surface_cells": 4, "principal_strains_in_the_plane_percent": [0.4, 0.4], "height_from_its_lowest_atom_to_its_highest_A": 6.68, "mean_and_largest_distance_of_an_atom_from_its_crystal's_site_A": [0.01, 0.01], "least_angle_between_its_closest_rows_and_those_of_the_crystal_below_deg": 0}, "upper W": {"crystal": "bcc", "surface_cells": 4, "principal_strains_in_the_plane_percent": [-0.2, -0.2], "strain_along_the_normal_percent": 0.2, "least_angle_between_its_closest_rows_and_those_of_the_crystal_below_deg": 0}, "atoms_added_to_the_lower_and_the_upper_lead's_perfect_face": [0, 0]}, "resistance": {"by_method": {"r²SCAN": {"specific_resistance_fOhm_m2": 0.178, "conductance_per_fOhm_m2": 0.7057, "perfect_crystal's_ballistic_conductance_per_fOhm_m2": 0.807, "percent_of_channels_reflected": 12.6, "program's_estimate_of_the_k_sum's_error_in_the_conductance_percent": 0.3}, "PBEsol": {"specific_resistance_fOhm_m2": 0.176, "conductance_per_fOhm_m2": 0.7792, "perfect_crystal's_ballistic_conductance_per_fOhm_m2": 0.903, "percent_of_channels_reflected": 13.7, "change_in_the_resistance_on_every_other_k_point_percent": -1.4}, "LAK": {"specific_resistance_fOhm_m2": 0.21, "conductance_per_fOhm_m2": 0.6121, "perfect_crystal's_ballistic_conductance_per_fOhm_m2": 0.702, "percent_of_channels_reflected": 12.8, "program's_estimate_of_the_k_sum's_error_in_the_conductance_percent": 0.2}, "PBEsol+SOC": {"specific_resistance_fOhm_m2": 0.247, "conductance_per_fOhm_m2": 0.6286, "perfect_crystal's_ballistic_conductance_per_fOhm_m2": 0.744, "percent_of_channels_reflected": 15.6, "change_in_the_resistance_on_every_other_k_point_percent": 5.9}}, "range_across_methods_as_percent_of_their_mean": 35.0, "what_it_adds_to_a_via_of_10_by_10_nm_in_r²SCAN_ohm": 1.78}, "adhesion": {"Mo | upper W": {"work_of_adhesion_J_m2": {"r²SCAN": 6.57, "PBEsol": 6.71, "RPBE": 5.74}, "work_functions_of_the_parted_faces_in_r²SCAN_eV": {"lower half": 4.57, "upper half": 4.87}}}, "with_copper_for_comparison": {"Cu(111) | 4 atomic planes of Mo(110) | Cu(111)": {"specific_resistance_fOhm_m2": {"r²SCAN": 1.44, "PBEsol": 1.34, "LAK": 1.55}, "work_of_adhesion_J_m2": {"r²SCAN": 3.59, "PBEsol": 3.83, "RPBE": 2.86}}}, "bonds_and_charges_in_r²SCAN": {"lower W | Mo": {"spacing_of_the_two_first_layers_A": 2.23, "their_ranges_of_heights_A": [0.0, 0.0], "pairs_of_the_two_materials": {"W-Mo": {"shortest_A": 2.74, "within_3.48_A": {"per_nm2": 56.5, "mean_A": 2.95}}}, "atoms_at_the_interface": {"lower W": {"W": {"atoms": 4, "mean_bader_charge_e": -0.05}}, "Mo": {"Mo": {"atoms": 4, "mean_bader_charge_e": 0.06}}}}, "Mo | upper W": {"spacing_of_the_two_first_layers_A": 2.23, "their_ranges_of_heights_A": [0.0, 0.0], "pairs_of_the_two_materials": {"Mo-W": {"shortest_A": 2.74, "within_3.48_A": {"per_nm2": 56.5, "mean_A": 2.95}}}, "atoms_at_the_interface": {"Mo": {"Mo": {"atoms": 4, "mean_bader_charge_e": 0.05}}, "upper W": {"W": {"atoms": 4, "mean_bader_charge_e": -0.05}}}}, "the leads' deeper relaxed planes": {"lower W": {"W": {"atoms": 8, "mean_bader_charge_e": 0.01}}, "upper W": {"W": {"atoms": 8, "mean_bader_charge_e": 0.01}}}, "net_bader_charge_e_per_nm2": {"lower W": -0.7, "Mo": 1.3, "upper W": -0.7}}, "structure": {"about": "The relaxed slab. Its first 8 atoms and its next 8 are perfect crystal, which the lower and the upper lead continue.", "cell_A": [[5.4783, 0.0, 0.0], [-1.8261, 5.165, 0.0], [0.0, 0.0, 43.0]], "atoms_A": [["W", 0.0, 0.0, 8.744], ["W", -0.913, 2.583, 8.744], ["W", 2.739, 0.0, 8.744], ["W", 1.826, 2.583, 8.744], ["W", 0.913, 1.291, 6.5], ["W", 0.0, 3.874, 6.5], ["W", 3.652, 1.291, 6.5], ["W", 2.739, 3.874, 6.5], ["W", 0.914, 1.291, 33.357], ["W", 0.001, 3.874, 33.357], ["W", 3.653, 1.291, 33.357], ["W", 2.74, 3.874, 33.357], ["W", 1.827, 2.582, 35.602], ["W", 2.74, 0.0, 35.602], ["W", -0.913, 2.582, 35.602], ["W", 0.001, 0.0, 35.602], ["W", 0.913, 1.291, 15.48], ["W", 0.0, 3.873, 15.48], ["W", 3.652, 1.291, 15.48], ["W", 2.739, 3.873, 15.48], ["W", 1.826, 2.582, 13.234], ["W", 2.739, 0.0, 13.234], ["W", -0.913, 2.582, 13.234], ["W", 0.0, 0.0, 13.234], ["W", 2.739, 3.874, 10.992], ["W", 3.652, 1.291, 10.992], ["W", 0.0, 3.874, 10.992], ["W", 0.913, 1.291, 10.992], ["Mo", 1.826, 2.582, 17.711], ["Mo", 2.739, 0.0, 17.711], ["Mo", -0.913, 2.582, 17.711], ["Mo", 0.0, 0.0, 17.711], ["Mo", 0.913, 1.291, 19.938], ["Mo", 0.0, 3.873, 19.938], ["Mo", 3.653, 1.291, 19.938], ["Mo", 2.74, 3.873, 19.938], ["Mo", 0.001, -0.001, 22.163], ["Mo", -0.912, 2.582, 22.163], ["Mo", 2.74, -0.001, 22.163], ["Mo", 1.827, 2.582, 22.163], ["Mo", 2.74, 3.873, 24.39], ["Mo", 3.653, 1.291, 24.39], ["Mo", 0.001, 3.873, 24.39], ["Mo", 0.914, 1.291, 24.39], ["W", 1.827, 2.582, 26.621], ["W", 2.74, 0.0, 26.621], ["W", -0.912, 2.582, 26.621], ["W", 0.001, 0.0, 26.621], ["W", 2.74, 3.873, 28.867], ["W", 3.653, 1.291, 28.867], ["W", 0.001, 3.873, 28.867], ["W", 0.914, 1.291, 28.867], ["W", 0.001, 0.0, 31.11], ["W", -0.912, 2.582, 31.11], ["W", 2.74, 0.0, 31.11], ["W", 1.827, 2.582, 31.11]]}, "run_times": ["r²SCAN relaxation of a bulk crystal, in our DFT code, 2 runs (1 atoms): 4 to 5 s each on 8 vCPUs (AMD EPYC).", "r²SCAN relaxation of the bulk crystals on their common plane lattice, in our DFT code (1 atoms): 66 s on 16 vCPUs (Intel Xeon).", "search for the stack's forms with the learned potentials PET-MAD-XS and PET-MAD, 2 runs (56 atoms): 134 to 195 s each on 16 vCPUs (AMD EPYC).", "r²SCAN relaxation of the stack, in our DFT code (56 atoms): 210 s on 16 vCPUs (AMD EPYC).", "r²SCAN single point, in our DFT code, 3 runs (20 to 56 atoms): 615 to 1,993 s each on 16 vCPUs (Intel Xeon).", "r²SCAN relaxation of one of the parted halves, in our DFT code, 2 runs (20 to 36 atoms): 48 to 93 s each on 16 vCPUs (Intel Xeon 6975P-C).", "PBEsol relaxation of a bulk crystal, in our DFT code (1 atoms): 4 s on 8 vCPUs (AMD EPYC).", "PBEsol single point, in our DFT code, 3 runs (20 to 56 atoms): 123 to 587 s each on 16 vCPUs (AMD EPYC, Intel Xeon, Intel Xeon 6975P-C).", "RPBE relaxation of a bulk crystal, in our DFT code (1 atoms): 5 s on 8 vCPUs (AMD EPYC).", "RPBE single point, in our DFT code, 3 runs (20 to 56 atoms): 125 to 585 s each on 16 vCPUs (AMD EPYC 9R45, Intel Xeon, Intel Xeon 6975P-C).", "r²SCAN transmission in our DFT code, 2 runs (96 atoms): 49 to 576 s each on one H100.", "PBEsol transmission in our DFT code (96 atoms): 55 s on one H100.", "LAK transmission in our DFT code, 2 runs (96 atoms): 66 to 552 s each on one H100.", "PBEsol+SOC transmission in our DFT code (96 atoms): 147 s on one H100."]}